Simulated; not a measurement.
{"formula": "Mo5Si3", "space_group": "I4/mcm", "property": "dilute substitutional solute", "of": {"solute": "Ge"}, "method": {"name": "r²SCAN supercell, relaxed in a fixed cell and corrected for its strain", "program": "dft", "known_error": "In pure non-magnetic metals, plain r²SCAN missed 22 measured heats of solution by 0.13 eV on average and up to 0.5, 32 changes of volume by 0.6 Å³ and up to 3.8, with transition metals' the worst, and 18 bindings with a vacancy by 0.07 eV and up to 0.2, and all three heats at saturation were 0.3 to 0.7 eV too high; no compound was checked."}, "notes": ["One atom of Ge took the place of one of Si or Mo in a supercell of 48 atoms that repeats every 9.6 Å, and the atoms were relaxed in the fixed cell. Each of four unlike sites was calculated.", "No site between the atoms was calculated. Each relaxation kept its starting symmetry, so a lower form with less would have been missed. Zero-point motion and the entropy of vibrations are left out.", "An element's sites are numbered in the order in which the structure lists them."], "structure": {"cell": {"a": 9.64, "c": 4.895}, "sites": [["Mo", "4b", 0, 0.5, 0.25], ["Mo", "16k", 0.0768, 0.2239, 0], ["Si", "4a", 0, 0, 0.25], ["Si", "8h", 0.1672, 0.6672, 0]], "relaxed_in": "r²SCAN", "starting_structure": "a measured one from the Crystallography Open Database"}, "values": {"replaces": "Si", "site": ["Si", "8h", 0.1672, 0.6672, 0], "heat_of_solution_from_its_element_eV": 0.0, "chemical_potential_of_the_replaced_atom_for_that_heat_from_its_element_eV": -0.75, "heat_of_solution_at_saturation_eV": 0.12, "change_of_volume_Å3_per_solute_atom": 2.0}, "ground_state": {"method": "r²SCAN", "program": "dft", "energy_above_hull_meV_per_atom": 0, "magnetic_order": "none"}, "notes_on_the_results": {"notes": ["Its heat of solution on Si2 is 0.00 eV, counted from Ge (space group Fd-3m). That is for the growth of the host that favours the solute most, with a chemical potential, counted from the element at 0 K, of −0.75 eV for Si, in equilibrium with solid Mo₃Si from the Materials Project. It would be 0.24 eV on Si1, 1.49 eV on Mo1 and 1.88 eV on Mo2, in the growth that favours each. So those differences aren't site preferences. In a growth in which the host is poorest in Si, the Ge prefers the site of Si2 to that of Mo1 by 1.61 eV. In a growth in which the host is poorest in Mo, the Ge prefers the site of Si2 to that of Mo1 by 1.30 eV. At saturation the heat on Si2 is 0.12 eV, with chemical potentials, counted from the elements at 0 K, of −0.12 eV for Ge and −0.75 eV for Si, in equilibrium with solid Mo₃Si from the Materials Project and solid MoGe₂ from the Materials Project. The higher that is, the less dissolves.", "Relaxing moves the nearest atoms: 10 Mo by 0.02 Å outwards on average. By the cell's stress and the host's bulk modulus, each atom of Ge would swell the crystal by 2.0 Å³, or 14% of a mean atom's volume. No moment was put on the solute."]}, "run_times": {"this_property": ["Choice of a supercell: 2 s on 16 vCPUs (AMD EPYC).", "r²SCAN single point, 11 runs: from 30 s (48 atoms, 3×3×3 k-mesh, spin-polarised) to 2.6 min (48 atoms, 200 k-points) on 16 vCPUs (AMD EPYC), summing to 13 min.", "r²SCAN relaxation in a fixed cell, 8 runs (48 atoms, 3×3×3 k-mesh): from 23 s to 52 s (both of those: 5 steps) on 16 vCPUs (AMD EPYC), summing to 4.4 min.", "Together these used 4.6 vCPU-hours.", "Its runs, timed or not, include those on the perfect crystal, but not any shared ones behind its elements' energies and its competing phases."]}}